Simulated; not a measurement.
{"formula": "HfTi3Ga4", "space_group": "Pmma", "property": "orbital make-up of the electronic states", "method": {"name": "r²SCAN, with Löwdin's projections of the states", "program": "our DFT code", "known_error": "In our tests on 61 crystals, our DFT code and VASP agreed within 0.05 eV on a centre and 1 point on a share nine times in ten, but another choice of orbitals often changes a share by 10 to 60% of itself, and typically moves a centre by 0.1 eV, or by 0.3 for an early metal's d and 0.7 for a metal's p."}, "notes": ["Our DFT code projects the states on free atoms' orbitals, made orthogonal by Löwdin's method, and our own script averages over energy, so counts and shares are approximate.", "A shell's centre is the mean energy of the middle 80% of its filled states, over all its element's atoms, and its marks are the means around their 10% and 90% points. Its count includes its share of the bonds, so a formally empty shell has one too.", "Energies are from the Fermi level, and states are counted down to −17 eV. A shell may have gaps between its marks, so its centre is a mean and needn't be a level. Weight in a distant band can pull a mark far out, and the centre too.", "Densities of states are of both spins, and are converged to about 5%, except beside narrow peaks and in dips. Those at the Fermi level are averaged over about 0.1 eV, so beside a steep edge they take in its tail.", "The rest of the states lies in shells that aren't named, such as most elements' outer s, or in no orbital, as between the atoms. Most metals' empty p shells aren't projected on, so their neighbours' counts and shares take in part of that weight.", "These states are calculated without spin–orbit coupling, which would split Hf 5d.", "The remaining notes are on the crystal's structure and ground state.", "r²SCAN can give a metal moments that are too large, or that the real one lacks, and can choose the wrong order."], "caution": "The crystal's structure or ground state is in some doubt; see the notes after the results.", "structure": {"cell": {"a": 9.249, "b": 5.758, "c": 4.879}, "sites": [["Hf", "2a", 0, 0, 0], ["Ti", "2b", 0, 0.5, 0], ["Ti", "2e", 0.25, 0, 0.3443], ["Ti", "2f", 0.25, 0.5, 0.3257], ["Ga", "4h", 0, 0.2603, 0.5], ["Ga", "4k", 0.25, 0.2585, 0.8361]], "relaxed_in": "r²SCAN", "starting_structure": "a calculated one from the Alexandria database"}, "values": {"filled_shells": {"Hf 5d": {"electrons_per_atom": 3.3, "centre_eV": -2.34, "lower_mark_eV": -6.4, "upper_mark_eV": -0.4}, "Ti 3d": {"electrons_per_atom": 2.9, "centre_eV": -1.63, "lower_mark_eV": -4.6, "upper_mark_eV": -0.3}, "Ga 4s": {"electrons_per_atom": 1.1, "centre_eV": -7.11, "lower_mark_eV": -9.6, "upper_mark_eV": -3.5}, "Ga 4p": {"electrons_per_atom": 2.4, "centre_eV": -3.36, "lower_mark_eV": -7.7, "upper_mark_eV": -1.1}}, "states_at_the_fermi_level_per_eV_per_atom": 0.57, "mean_states_per_eV_per_atom_in_ranges_from_the_fermi_level": {"−1.5 to 0 eV": 0.63, "−0.3 to 0 eV": 0.52, "0 to 0.3 eV": 0.59, "0 to 1.5 eV": 0.74}, "shares_at_the_fermi_level_percent": {"Ti 3d": 63, "Hf 5d": 15, "Ga 4p": 14, "Ga 4s": 2, "the rest": 6}, "states_at_the_fermi_level_per_eV_per_atom_of_its_element": {"Hf 5d": 0.69, "Ti 3d": 0.97, "Ga 4s": 0.025, "Ga 4p": 0.16}}, "ground_state": {"method": "r²SCAN", "program": "our DFT code", "energy_above_hull_meV_per_atom": 88, "magnetic_order": "antiferromagnetic"}, "notes_on_the_results": {"notes": ["Within 1.5 eV of the Fermi level the density of states, per eV and atom and averaged over about 0.1 eV, is highest (1.09) at the upper end of that range. Within 1.5 eV of the Fermi level it is lowest (0.41) at −1.10 eV.", "The remaining notes are on the crystal's structure and ground state.", "In its magnetic order, a distortion strains the crystal by up to 0.5% and shifts atoms by up to 0.06 Å, which is averaged out in the structure that is given."]}, "run_times": {"this_property": ["Our DFT code, r²SCAN single point with density of states, with its SCF unconverged (32 atoms, 100 k-points, 567-point k-mesh for the density of states, spin-polarised): 9.6 min on 16 vCPUs (Intel Xeon).", "Our DFT code, r²SCAN single point with density of states (32 atoms, 100 k-points, 567-point k-mesh for the density of states, spin-polarised): 10 min on 32 vCPUs (Intel Xeon).", "Together these used 8.2 vCPU-hours."]}}